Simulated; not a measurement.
{"formula": "LiVMoF6", "space_group": "P-31c", "property": "band gap", "method": {"name": "HSE06, without phonons or spin–orbit coupling", "program": "dft", "known_error": "In our tests on 44 magnetic insulators of 3d metals, HSE06 missed the measured gap, mostly an edge of absorption, by 0.7 eV on average, and was usually too wide."}, "notes": ["The least direct gap is taken within one spin.", "HSE06's band edges were sought on its k-mesh, at points where the ground state's bands lie at or near their edges, and where its own levels pointed to a narrower gap. So a place that symmetry doesn't fix is usually taken from those bands, and is only rough.", "Excitations within a partly filled d shell can absorb light far below this gap.", "An atomic sphere holds only a third to three quarters of a 4d or 5d ion's spin.", "Coordinates of k are in the reciprocal axes of the conventional cell.", "The remaining notes are on the crystal's structure and ground state.", "The gap in r²SCAN+U may be too narrow, but a U on Mo or W can also open a gap in a crystal that is really a metal.", "r²SCAN+U can choose the wrong magnetic order, or give one to a crystal that really has none."], "caution": "The crystal's structure or ground state is in some doubt; see the notes after the results.", "structure": {"cell": {"a": 5.13, "c": 9.206}, "sites": [["Li", "2c", "1/3", "2/3", 0.25], ["V", "2d", "2/3", "1/3", 0.25], ["Mo", "2b", 0, 0, 0], ["F", "12i", 0.0101, 0.3375, 0.1292]], "relaxed_in": "r²SCAN+U (U = 1 eV on V and 2.7 eV on Mo)", "starting_structure": "a calculated one from the Alexandria database"}, "values": {"band_gap_eV": 3.16, "gap_type": "between opposite spins", "valence_top_at": "Γ", "conduction_bottom_at": "M", "least_direct_gap_eV": 3.73, "least_direct_gap_at": "near k = (0.25, 0.25, 0.33)", "sizes_of_the_largest_moments_within_atomic_spheres_μB": {"V": 2.28, "Mo": 1.8}}, "ground_state": {"method": "r²SCAN+U", "program": "dft", "energy_above_hull_meV_per_atom": 3, "band_gap_eV": 2.73, "magnetic_order": "ferromagnetic"}, "notes_on_the_results": {"notes": ["The valence top is in the majority spin, and the conduction bottom in the other.", "The remaining notes are on the crystal's structure and ground state.", "The lowest calculated mixture of competing phases rests on the fitted energy of Mo, with which that metal's compounds are usually off by 0.1 eV for each of its atoms, and seldom by over 0.3. Alloys and other metal-rich compounds of Mo are left out in r²SCAN+U, and one of them might lower the mixture."]}, "run_times": {"this_property": ["HSE06 single point with band energies (18 atoms, 48 k-points, bands at 4 k-points, spin-polarised): 49 s on 16 vCPUs (Intel Xeon).", "PBEsol+U single point (18 atoms, 18 k-points, spin-polarised): 6 s on 4 vCPUs (AMD EPYC).", "HSE06 single point (18 atoms, 48 k-points, spin-polarised): 44 s on 16 vCPUs (Intel Xeon).", "Together these used 25 vCPU-minutes."]}}